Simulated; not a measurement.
{"series": "Wet etching by H₃PO₄, with 3 further water molecules: Si(OH)₂–OSiH₃, with OH or O⁻ on the centre", "what_changes": "the number of O⁻ groups on the centre", "about": "These values are gathered from the members' own records, and the series may have further members that aren't given here. A pair of members is compared in the methods that have both. The methods disagree on it if two put it in opposite orders, each by more than any stated margin, and it's otherwise too close to tell if one is within that margin. Signs are counted likewise. A percentage is null where the mean size is within the margin. Agreement between methods doesn't show that they're right.", "quantities": [{"quantity": "the free-energy barrier at 25 °C, in kJ/mol, as the largest rise from the separate reactants, their complex or an intermediate", "methods_and_checks": ["Each cluster is a free molecule, whose name gives the bond that breaks after a dash, or as atoms 1 and 2 of its SMILES, and one step's rate isn't a film's etch rate. The functionals' values are def2-TZVPD single points by PySCF 2.15.1, in SMD water unless another continuum is named, on B3LYP-D4's structures, which a learned potential proposed, and with B3LYP-D4's vibrations. Any CCSD(T) is Psi4 1.11's DLPNO, with MP2's correction to the basis limit and ωB97M-V's solvation. The separate reactants are the cluster alone, and the etchant with its waters, each at 1 mol/L but for water, which is pure. Every method's barrier is along the path whose top is the lowest found by ωB97M-V, though it may start from a minimum beside that path, and every method's highest free energy is on that same path, which needn't be the lowest by the other methods. These calculations missed their check against measurements. ωB97M-V's barriers are 13 kJ/mol (17%) off on average for molecules in water, and order 49 of 53 clearly different pairs rightly, but its differences are about as far off as the measured ones are large. Against films' etch rates it's 27 kJ/mol (30%) off for Si, Ge and their compounds, and 44 (54%) too low for metals' oxides. It orders only 24 of 35 clear pairs of films rightly, and wrongly makes nitride faster than silica in dilute HF, and Ge slower than Si in H₂O₂."], "members": [{"member": "Si(OH)₃–OSiH₃", "note": "Associative.", "ωB97M-V": 69.3, "PBE0-D3(BJ)": 68.3, "r²SCAN-D4": 65.6, "LC-ωPBE-D3(BJ)": 70.4, "CCSD(T)": 77.3, "ωB97M-V in C-PCM": 70.9}, {"member": "Si(OH)₂(O⁻)–OSiH₃", "note": "Associative.", "ωB97M-V": 64.1, "PBE0-D3(BJ)": 68.4, "r²SCAN-D4": 63.6, "LC-ωPBE-D3(BJ)": 63.2, "ωB97M-V in C-PCM": 68.6}], "agreement": {"margin": 4.0, "all methods": {"on_each_member's_sign": {"agree": 2, "disagree": 0}, "on_each_pair's_order": {"agree": 0, "disagree": 0, "too_close_to_tell": 1}}, "PBE0-D3(BJ) against ωB97M-V": {"on_each_member's_sign": {"agree": 2, "disagree": 0}, "on_each_pair's_order": {"agree": 0, "disagree": 0, "too_close_to_tell": 1}, "mean_difference": 1.65, "mean_absolute_difference_as_percent_of_the_mean_size": 4.0, "mean_absolute_difference_in_changes_between_members_as_percent_of_their_mean_size": 101.9}, "r²SCAN-D4 against ωB97M-V": {"on_each_member's_sign": {"agree": 2, "disagree": 0}, "on_each_pair's_order": {"agree": 0, "disagree": 0, "too_close_to_tell": 1}, "mean_difference": -2.1, "mean_absolute_difference_as_percent_of_the_mean_size": 3.1, "mean_absolute_difference_in_changes_between_members_as_percent_of_their_mean_size": 61.5}, "LC-ωPBE-D3(BJ) against ωB97M-V": {"on_each_member's_sign": {"agree": 2, "disagree": 0}, "on_each_pair's_order": {"agree": 1, "disagree": 0}, "mean_difference": 0.1, "mean_absolute_difference_as_percent_of_the_mean_size": 1.5, "mean_absolute_difference_in_changes_between_members_as_percent_of_their_mean_size": 38.5}, "ωB97M-V in C-PCM against ωB97M-V": {"on_each_member's_sign": {"agree": 2, "disagree": 0}, "on_each_pair's_order": {"agree": 0, "disagree": 0, "too_close_to_tell": 1}, "mean_difference": 3.05, "mean_absolute_difference_as_percent_of_the_mean_size": 4.6, "mean_absolute_difference_in_changes_between_members_as_percent_of_their_mean_size": 55.8}}}, {"quantity": "the path's highest free energy above the separate reactants at 25 °C, in kJ/mol", "methods_and_checks": ["Each cluster is a free molecule, whose name gives the bond that breaks after a dash, or as atoms 1 and 2 of its SMILES, and one step's rate isn't a film's etch rate. The functionals' values are def2-TZVPD single points by PySCF 2.15.1, in SMD water unless another continuum is named, on B3LYP-D4's structures, which a learned potential proposed, and with B3LYP-D4's vibrations. Any CCSD(T) is Psi4 1.11's DLPNO, with MP2's correction to the basis limit and ωB97M-V's solvation. The separate reactants are the cluster alone, and the etchant with its waters, each at 1 mol/L but for water, which is pure. Every method's barrier is along the path whose top is the lowest found by ωB97M-V, though it may start from a minimum beside that path, and every method's highest free energy is on that same path, which needn't be the lowest by the other methods. These calculations missed their check against measurements. ωB97M-V's barriers are 13 kJ/mol (17%) off on average for molecules in water, and order 49 of 53 clearly different pairs rightly, but its differences are about as far off as the measured ones are large. Against films' etch rates it's 27 kJ/mol (30%) off for Si, Ge and their compounds, and 44 (54%) too low for metals' oxides. It orders only 24 of 35 clear pairs of films rightly, and wrongly makes nitride faster than silica in dilute HF, and Ge slower than Si in H₂O₂."], "members": [{"member": "Si(OH)₃–OSiH₃", "ωB97M-V": 69.3, "PBE0-D3(BJ)": 68.3, "r²SCAN-D4": 65.6, "LC-ωPBE-D3(BJ)": 70.4, "CCSD(T)": 77.3, "ωB97M-V in C-PCM": 70.9}, {"member": "Si(OH)₂(O⁻)–OSiH₃", "ωB97M-V": 3.3, "PBE0-D3(BJ)": -1.5, "r²SCAN-D4": -6.7, "LC-ωPBE-D3(BJ)": -0.2, "ωB97M-V in C-PCM": -17.1}], "agreement": {"margin": 4.0, "all methods": {"on_each_member's_sign": {"agree": 1, "disagree": 0, "too_close_to_tell": 1}, "on_each_pair's_order": {"agree": 1, "disagree": 0}}, "PBE0-D3(BJ) against ωB97M-V": {"on_each_member's_sign": {"agree": 1, "disagree": 0, "too_close_to_tell": 1}, "on_each_pair's_order": {"agree": 1, "disagree": 0}, "mean_difference": -2.9, "mean_absolute_difference_as_percent_of_the_mean_size": 8.0, "mean_absolute_difference_in_changes_between_members_as_percent_of_their_mean_size": 5.8}, "r²SCAN-D4 against ωB97M-V": {"on_each_member's_sign": {"agree": 1, "disagree": 0, "too_close_to_tell": 1}, "on_each_pair's_order": {"agree": 1, "disagree": 0}, "mean_difference": -6.85, "mean_absolute_difference_as_percent_of_the_mean_size": 18.9, "mean_absolute_difference_in_changes_between_members_as_percent_of_their_mean_size": 9.5}, "LC-ωPBE-D3(BJ) against ωB97M-V": {"on_each_member's_sign": {"agree": 1, "disagree": 0, "too_close_to_tell": 1}, "on_each_pair's_order": {"agree": 1, "disagree": 0}, "mean_difference": -1.2, "mean_absolute_difference_as_percent_of_the_mean_size": 6.3, "mean_absolute_difference_in_changes_between_members_as_percent_of_their_mean_size": 7.0}, "ωB97M-V in C-PCM against ωB97M-V": {"on_each_member's_sign": {"agree": 1, "disagree": 0, "too_close_to_tell": 1}, "on_each_pair's_order": {"agree": 1, "disagree": 0}, "mean_difference": -9.4, "mean_absolute_difference_as_percent_of_the_mean_size": 30.3, "mean_absolute_difference_in_changes_between_members_as_percent_of_their_mean_size": 33.3}}}, {"quantity": "the free energy of the whole reaction with the neutral reagent, between separate molecules with no explicit water at 25 °C, in kJ/mol", "methods_and_checks": ["Each cluster is a free molecule, whose name gives the bond that breaks after a dash, or as atoms 1 and 2 of its SMILES, and one step's rate isn't a film's etch rate. The functionals' values are def2-TZVPD single points by PySCF 2.15.1, in SMD water unless another continuum is named, on B3LYP-D4's structures, which a learned potential proposed, and with B3LYP-D4's vibrations. Any CCSD(T) is Psi4 1.11's DLPNO, with MP2's correction to the basis limit and ωB97M-V's solvation. The separate reactants are the cluster alone, and the etchant with its waters, each at 1 mol/L but for water, which is pure.", "Against eight measured equilibria, ωB97M-V's net reactions are 28 kJ/mol (109%) too favourable for the four in which HF replaces a borate's OH, and 6 (47%) off on average for the rest."], "members": [{"member": "Si(OH)₃–OSiH₃", "ωB97M-V": 12.1, "PBE0-D3(BJ)": 12.0, "r²SCAN-D4": 12.3, "LC-ωPBE-D3(BJ)": 12.2, "CCSD(T)": 12.9, "ωB97M-V in C-PCM": 11.0}, {"member": "Si(OH)₂(O⁻)–OSiH₃", "note": "The form of O=P(O)(O)O[Si]([O-])(O)O that is used has O(P) and OH(Si) in place of the named form's O(Si) and OH(P), since none was found that is clearly lower by ωB97M-V.", "ωB97M-V": -71.9, "PBE0-D3(BJ)": -75.1, "r²SCAN-D4": -73.1, "LC-ωPBE-D3(BJ)": -75.2, "CCSD(T)": -72.9, "ωB97M-V in C-PCM": -83.0}], "agreement": {"margin": 4.0, "all methods": {"on_each_member's_sign": {"agree": 2, "disagree": 0}, "on_each_pair's_order": {"agree": 1, "disagree": 0}}, "PBE0-D3(BJ) against ωB97M-V": {"on_each_member's_sign": {"agree": 2, "disagree": 0}, "on_each_pair's_order": {"agree": 1, "disagree": 0}, "mean_difference": -1.65, "mean_absolute_difference_as_percent_of_the_mean_size": 3.9, "mean_absolute_difference_in_changes_between_members_as_percent_of_their_mean_size": 3.7}, "r²SCAN-D4 against ωB97M-V": {"on_each_member's_sign": {"agree": 2, "disagree": 0}, "on_each_pair's_order": {"agree": 1, "disagree": 0}, "mean_difference": -0.5, "mean_absolute_difference_as_percent_of_the_mean_size": 1.7, "mean_absolute_difference_in_changes_between_members_as_percent_of_their_mean_size": 1.7}, "LC-ωPBE-D3(BJ) against ωB97M-V": {"on_each_member's_sign": {"agree": 2, "disagree": 0}, "on_each_pair's_order": {"agree": 1, "disagree": 0}, "mean_difference": -1.6, "mean_absolute_difference_as_percent_of_the_mean_size": 4.0, "mean_absolute_difference_in_changes_between_members_as_percent_of_their_mean_size": 4.0}, "CCSD(T) against ωB97M-V": {"on_each_member's_sign": {"agree": 2, "disagree": 0}, "on_each_pair's_order": {"agree": 1, "disagree": 0}, "mean_difference": -0.1, "mean_absolute_difference_as_percent_of_the_mean_size": 2.1, "mean_absolute_difference_in_changes_between_members_as_percent_of_their_mean_size": 2.1}, "ωB97M-V in C-PCM against ωB97M-V": {"on_each_member's_sign": {"agree": 2, "disagree": 0}, "on_each_pair's_order": {"agree": 1, "disagree": 0}, "mean_difference": -6.1, "mean_absolute_difference_as_percent_of_the_mean_size": 14.5, "mean_absolute_difference_in_changes_between_members_as_percent_of_their_mean_size": 11.9}}}]}